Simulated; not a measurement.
{"formula": "Tl2Hg3Se4", "space_group": "C2/c", "property": "relaxed structure and formation energy", "method": {"name": "r²SCAN+rVV10", "program": "our DFT code", "known_error": "On compounds with a large volume per atom in our tests, it missed measured formation enthalpies by 0.06 eV per atom and volumes by 1.7% on average. Its competing phases and elements may have used any of our builds. Put on one zero, their energies agreed within 0.13 meV per atom in nine of ten, but about one magnetic run in fifty ended in another state."}, "notes": ["A learned potential took the relaxation's first steps, and DFT finished it. No distortion of lower symmetry was looked for, except any that an order of spins or orbitals brings, so the crystal may be unstable against one.", "The values with spin–orbit coupling rest on a further run, with no atom moved. All the others leave it out. In our tests on six compounds, our DFT code and VASP differed by 0.01 eV per atom on average in the coupling's effect on the formation energy.", "The hull is built from a list of measured and predicted phases of these elements, in the same method. Most of those were relaxed by a learned potential and then loosely by DFT, which in a few left the potential's cell as it was.", "Without spin–orbit coupling, which lowers free atoms of Tl, Pb, Bi and Po, the cohesive energy is too high.", "A label such as Hg1 counts that element's sites, in the structure's order.", "The formation energy is relative to hcp Tl, solid Hg and trigonal Se.", "Our list of phases has no other structure of this formula, so none was compared.", "The gap in r²SCAN+rVV10 is typically 20 to 30% too narrow, by our tests."], "values": {"formation_energy_eV_per_atom": -0.333, "energy_above_hull_meV_per_atom": 0, "cohesive_energy_eV_per_atom": 2.3, "band_gap_eV": 1.35, "gap_is_direct": false, "least_direct_gap_eV": 1.42, "density_g_per_cm3": 8.83, "volume_Å3_per_atom": 27.72, "magnetic_order": "none", "formation_energy_with_spin_orbit_eV_per_atom": -0.312, "band_gap_with_spin_orbit_eV": 1.33, "least_direct_gap_with_spin_orbit_eV": 1.39, "dimensions_of_bonding": 3, "is_polar": false, "nearest_neighbours_Å": {"Hg–Se": 2.49, "Tl–Se": 3.07}, "neighbours": {"Tl": "4 Se at 3.07 to 3.40 Å, 1 Hg at 3.49 Å and 1 Tl at 3.62 Å [TlSe₄, all to one side, with angles of 67 to 156°; 2 more Se at 3.82 to 3.88 Å]", "Hg1": "4 Se (2 at 2.68 and 2 at 2.71 Å) [HgSe₄ tetrahedron, angles 105 to 116°]", "Hg2": "4 Se (2 at 2.49, 1 at 3.18 and 1 at 3.20 Å, the nearest two 167° apart), 1 Hg at 3.42 Å and 1 Tl at 3.49 Å [HgSe₄, with angles of 80 to 167°]", "Se1": "3 Hg (1 at 2.49, 1 at 2.68 and 1 at 3.18 Å, the nearest two 94° apart) and 2 Tl at 3.14 and 3.40 Å", "Se2": "3 Hg (1 at 2.49, 1 at 2.71 and 1 at 3.20 Å, the nearest two 100° apart) and 2 Tl at 3.07 and 3.21 Å"}, "lowest_mixture_of_other_formulas": [{"formula": "HgSe", "space_group": "P3_221", "share_of_atoms": 0.667, "formation_energy_eV_per_atom": -0.254, "structure_is_from": "the Materials Project"}, {"formula": "Tl2Se", "space_group": "P3", "share_of_atoms": 0.333, "formation_energy_eV_per_atom": -0.424, "structure_is_by_analogy": true}], "energy_above_that_mixture_meV_per_atom": -22}, "measured": ["Measured at an unlisted temperature: a = 11.977 Å, b = 6.926 Å, c = 13.203 Å and β = 116.36° (Johnsen et al., Chemistry of Materials, 2011; COD 4000818). The relaxed volume is 1.7% larger. In the measured cell, the relaxed fractional coordinates put every atom within 0.07 Å of its measured place.", "The measured optical gap is 1.57 eV, at an unstated temperature, taken here to be of the form with space group C2/c (Johnsen et al., Chemistry of Materials, 2011).", "Measured: volume 27.26 Å³/atom (293 K, diffraction)."], "structure": {"cell": {"a": 12.01, "b": 6.972, "c": 13.282, "beta": 116.2}, "sites": [["Tl", "8f", 0.1661, 0.0861, 0.0472], ["Hg", "4e", 0, 0.1349, 0.25], ["Hg", "8f", 0.0572, 0.3802, 0.6528], ["Se", "8f", 0.0987, 0.3597, 0.4325], ["Se", "8f", 0.1839, 0.1026, 0.7624]], "relaxed_in": "r²SCAN+rVV10", "before_relaxation": {"source": "a measured one from the Crystallography Open Database", "space_group": "C2/c", "cell": {"a": 11.977, "b": 6.926, "c": 13.203, "beta": 116.36}, "sites": [["Tl", "8f", 0.1648, 0.0865, 0.0456], ["Hg", "4e", 0, 0.1338, 0.25], ["Hg", "8f", 0.0625, 0.3835, 0.6529], ["Se", "8f", 0.0972, 0.3621, 0.4309], ["Se", "8f", 0.1828, 0.1018, 0.7631]]}}, "notes_on_the_results": {"notes": ["Through its 4 Se, Tl shares edges with 1 Tl and 2 Hg, and corners with 2 Tl (Tl–Se–Tl 144°) and 8 Hg. Through its 4 Se, Hg1 shares corners with 8 Tl and 8 Hg (Hg–Se–Hg 94 to 132°). Through its 4 Se, Hg2 shares edges with 2 Tl and 1 Hg, and corners with 4 Tl and 6 Hg (Hg–Se–Hg 94 to 146°).", "The HgSe in the mixture lies 24 meV per atom below its usual form, which is in space group F-43m (COD 9000047).", "No moments survive from a start with parallel spins.", "The band gap is indirect, from a point near k = (0.87, 0.32, −0.32) to Γ. The least direct gap lies at Γ. Here k is in the reciprocal axes of the conventional cell."]}, "run_times": {"relaxation_and_ground_state": ["Our DFT code, r²SCAN+rVV10 single point (18 atoms, 25 k-points, spin-polarised): 14 s on 16 vCPUs (Intel Xeon).", "Our DFT code, r²SCAN+rVV10 single point (18 atoms, 15 k-points): 10 s on 4 vCPUs (AMD EPYC).", "Our DFT code, r²SCAN+rVV10 relaxation, 2 runs (18 atoms): 28 s (25 k-points, 10 steps) and 38 s (81 k-points, 2 steps) on 16 vCPUs.", "Our DFT code, r²SCAN+rVV10 single point with band energies, 3 runs (18 atoms, 24 k-points): from 5 s (bands at 15 k-points) to 17 s (bands at 55 k-points) on 16 vCPUs (AMD EPYC), summing to 36 s.", "Our DFT code, r²SCAN+rVV10+SOC single point with band energies (18 atoms, 15 k-points, bands at 10 k-points): 17 s on 16 vCPUs (AMD EPYC).", "Together these used 36 vCPU-minutes."]}}